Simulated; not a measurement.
{"formula": "PdRhF6", "space_group": "R-3", "property": "refractive index and optical absorption", "method": {"name": "r²SCAN by independent particles, moved to HSE06's gap, without excitons, local fields, phonons or spin–orbit coupling", "program": "dft", "known_error": "We have no test on magnets, and in our tests on 54 other crystals with direct gaps over 1.2 eV, it missed the refractive index measured below the gap by 3% on average."}, "notes": ["The onsets share the error of HSE06's gap. In our one test on a magnet of a 4d or 5d metal HSE06's gap was about 2 eV wider than the measured one, and in 44 magnetic insulators of 3d metals it missed by 0.7 eV on average.", "The remaining notes are on the crystal's structure and ground state.", "r²SCAN can choose the wrong magnetic order, or give one to a crystal that really has none."], "caution": "Some of these results are doubtful; see the notes after them.", "structure": {"cell": {"a": 4.931, "c": 13.945}, "sites": [["Pd", "3a", 0, 0, 0], ["Rh", "3b", 0, 0, 0.5], ["F", "18f", 0.0118, 0.341, 0.2477]], "relaxed_in": "r²SCAN", "starting_structure": "a calculated one from the Open Quantum Materials Database"}, "values": {"refractive_index_at_long_wavelengths": 2.65, "electronic_permittivity": 7.03, "refractive_index_at_589_nm": 2.54, "refractive_index_at_589_nm_by_polarisation": {"across c": 2.28, "along c": 3.01}, "birefringence_at_long_wavelengths": 0.814, "birefringence_at_589_nm": 1.501, "abbe_number": null, "onset_of_direct_absorption_at_1_per_μm_eV": 1.6, "onset_above_band_gap_eV": 0.11, "onset_of_direct_absorption_at_10_per_μm_eV": 1.64, "direct_absorption_at_589_nm_per_μm": 26, "efficiency_of_an_ideal_solar_cell_0.5_μm_thick_by_direct_absorption_percent": 27.8}, "ground_state": {"method": "r²SCAN", "program": "dft", "energy_above_hull_meV_per_atom": 14, "magnetic_order": "antiferromagnetic"}, "notes_on_the_results": {"notes": ["Every transition is moved up by 1.27 eV, which makes the least direct gap 1.60 eV, as in HSE06. The band gap in HSE06 is 1.48 eV, and without phonons nothing is absorbed between the two.", "The transition across r²SCAN's least direct gap is weak: its Kane energy 2|p|²/m is 0.01 eV, as a mean over polarisations (0.02 across c and 0.00 along c). No transition at that point up to 3.0 eV higher has a mean Kane energy of 1 eV. But absorption is strong just above that gap, so the transition across the least direct gap doesn't describe the edge.", "The polarisations' onsets lie close together: their spread, from where one reaches 1 per μm to where all do, is 0.05 eV.", "Up to 9 eV, the mean ε₂, smoothed, has 5 peaks, of which the lowest in energy and the most prominent are 12 at 1.8 eV, 8.5 at 3.0 eV, 4.0 at 5.8 eV and 3.9 at 7.7 eV.", "Light of 589 nm lies above the direct gap, so the index there is the real part of a complex one, which we haven't tested and which can change fast with the wavelength. The mean index doesn't rise from 656 nm to 486, where it is 2.57 and 1.93, so it has no Abbe number.", "Sunlight (AM1.5G) offers 29.6 mA/cm² above the band gap of 1.48 eV, of which a film 500 nm thick on a mirror, with no reflection at its front, absorbs 25.6 by direct transitions. With only the radiative loss of a perfect absorber with that gap, a film's efficiency would be 27.8%. That is as uncertain as the absorption near the edge.", "The shift exceeds the gap that it corrects, so the strength of the absorption near the edge is uncertain. Where that absorption is strong, the index is uncertain too, even at long wavelengths. In a magnet one shift for all transitions is crude, and those within an ion's own shell, which colour many such crystals, are missing. Its magnetic order, with its orbitals, has less symmetry than the given structure, and so adds to any difference between polarisations. Domains, or warmth, would average that part out.", "The order of its spins splits polarisations that the given structure makes alike, so the spread of the onsets is unsure, and the birefringence may owe something to that order.", "The remaining notes are on the crystal's structure and ground state.", "In its magnetic order, a distortion strains the crystal by up to 2.8% and shifts atoms by up to 0.05 Å, which is averaged out in the structure that is given.", "Without a U, the gap in r²SCAN of a compound with moments on an open d shell can be several times too narrow."]}, "run_times": {"this_property": ["HSE06 single point with band energies (16 atoms, 48 k-points, bands at 7 k-points, spin-polarised): 74 s on 16 vCPUs (AMD EPYC).", "r²SCAN single point with independent-particle optics, 2 runs (16 atoms, 512 k-points, spin-polarised): 2.4 min (1 k-point for the optics, 39 empty bands) and 27 min (65 empty bands) on 16 vCPUs (AMD EPYC).", "Together these used 8.2 vCPU-hours."]}}